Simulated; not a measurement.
{"formula": "Sr3GeS4", "space_group": "Pmn2_1", "property": "spin–orbit splittings at the band edges", "method": {"name": "r²SCAN with spin–orbit coupling", "program": "dft", "known_error": "In our tests on 11 semiconductors with no atom heavier than tellurium, r²SCAN's split-off energies were typically 5% under the measured ones (in Carrier and Wei, arXiv:cond-mat/0403409), while its gaps are usually too narrow, and its spin splittings have had only one test against measurement (Sakano et al., arXiv:1205.3005)."}, "notes": ["The bands, and so the gap, were made self-consistent with spin–orbit coupling, with no atom moved.", "Coordinates of k are in the reciprocal axes of the conventional cell.", "The remaining notes are on the crystal's structure and ground state.", "The gap in r²SCAN+rVV10 is typically 20 to 30% too narrow, by our tests."], "structure": {"cell": {"a": 11.847, "b": 5.963, "c": 5.966}, "sites": [["Sr", "2a", 0, 0.2444, 0], ["Sr", "4b", 0.2499, 0.249, 0.4967], ["Ge", "2a", 0, 0.7767, 0.4672], ["S", "2a", 0, 0.1764, 0.4975], ["S", "2a", 0, 0.7471, 0.068], ["S", "4b", 0.2487, 0.7496, 0.4949]], "relaxed_in": "r²SCAN+rVV10", "starting_structure": "a calculated one from the Alexandria database"}, "values": {"r²SCAN_gap_without_the_coupling_eV": 2.37, "r²SCAN_gap_with_the_coupling_eV": 2.36, "valence_top_at": "zone-boundary point k = (0.5, 0.5, 0.5)", "conduction_bottom_at": "zone-boundary point k = (0.5, 0.5, 0.5)", "valence_spin_splitting_meV": 0, "conduction_spin_splitting_meV": 0, "conduction_spin_splitting_coefficient_α_eV_Å": 0.07}, "ground_state": {"method": "r²SCAN+rVV10", "program": "dft", "energy_above_hull_meV_per_atom": 56, "magnetic_order": "none"}, "notes_on_the_results": {"notes": ["Without the coupling, neither edge is a threefold level that lies clear of the other bands, so no split-off energy is given.", "Spins at the valence edge: the band's two branches lie within 1 meV of each other. At the zone-boundary point k = (0.5, 0.5, 0.5) the level is fourfold, or nearly, so no one linear coefficient describes it. In the directions that were tried, a step of 0.004 Å⁻¹ parts the two levels nearest the gap as an α of up to 0.05 eV Å would, which doesn't count.", "Spins at the conduction edge: the band's two branches lie within 1 meV of each other. Near the zone-boundary point k = (0.5, 0.5, 0.5) they part by 2αk, with a linear coefficient α of 0.07 eV Å along [0 0 1] and next to nothing across it. The two branches carry next to no spin."]}, "run_times": {"this_property": ["r²SCAN single point, 2 runs (16 atoms): 18 s (24 k-points) and 38 s (100 k-points) on 4 vCPUs (AMD EPYC).", "r²SCAN single point with band energies (16 atoms, 24 k-points, bands at 57 k-points): 19 s on 16 vCPUs (AMD EPYC).", "r²SCAN single point with band energies (16 atoms, 24 k-points, bands at 14 k-points): 25 s on 4 vCPUs (AMD EPYC).", "r²SCAN+SOC single point with band energies (16 atoms, 24 k-points, with a search for the band edges over many further k-points): 99 s on 16 vCPUs (AMD EPYC).", "Together these used 37 vCPU-minutes."]}}